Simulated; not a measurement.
{"formula": "Bi2ScGaO6", "space_group": "P2_1/c", "property": "point defect", "of": {"defect": "Bi vacancy"}, "method": {"name": "r²SCAN supercell at one k-point, searched from several starting structures in PBEsol, corrected for its size, and set against HSE06's band edges", "program": "VASP 6.6.1, with our DFT code for the band edges and the permittivity, and pydefect 0.10.1 for the correction"}, "notes": ["Charges from +1 to −3 were calculated, in a supercell of 80 atoms whose images lie 10.9 Å apart. There, at one mean-value k-point, away from Γ, VASP relaxed 53 defect structures with PBEsol, and then, with r²SCAN, the best at each charge that the defect held. A relaxation stops, often at its first step in the second functional, once it is predicted to gain under 4 meV more in the first or 8 meV in the second, and that gain is counted. One that runs out of steps may have up to 50 meV left. The size correction (after Kumagai and Oba) uses a static permittivity of 63 to over 200 by axis.", "At a charge of −1 or above, the vacancy's holes can bond the anions around it in many ways. So further starting structures brought those anions together, or moved one towards the empty site. The most promising new structures, if any, were also relaxed in r²SCAN, and count where it finds them clearly lower. A still lower one isn't ruled out.", "Only the nearest neighbours are listed, so longer bonds may be left out. In such a compound of Bi, HSE06's gap may be too wide as well as too narrow, and the levels' depths err with it. The edges' error also passes into the formation energies of charged states, and of those with a shallow or localised carrier.", "The remaining notes are on the crystal's structure and ground state.", "With spin–orbit coupling a gap in r²SCAN is usually too narrow, so it needn't be nearer the real one than the gap without."], "caution": "Some of these results are doubtful; see the notes after them.", "structure": {"cell": {"a": 5.471, "b": 5.72, "c": 9.592, "beta": 124.7}, "sites": [["Bi", "4e", 0.2405, 0.0448, 0.749], ["Sc", "2a", 0, 0, 0], ["Ga", "2d", 0.5, 0, 0.5], ["O", "4e", 0.1511, 0.1905, 0.4528], ["O", "4e", 0.2667, 0.7036, 0.4514], ["O", "4e", 0.3575, 0.0289, 0.2571]], "relaxed_in": "r²SCAN", "starting_structure": "a calculated one from the Alexandria database"}, "values": {"host_band_gap_eV": 3.93, "stable_charges": null, "transition_levels": [{"charges": "-2/-3", "above_valence_band_eV": null, "below_conduction_band_eV": null}], "formation_energy_with_fermi_level_at_valence_band_top_eV": {"+1": 3.63, "-2": null, "-3": 5.07}, "formation_energy_with_fermi_level_in_mid_gap_eV": -0.82, "growth_for_these_energies": {"favours_the_defect": "most", "chemical_potentials_from_elements_at_0_K_eV": {"Bi": -1.56}, "in_equilibrium_with": ["the phases into which the crystal would decompose, in its place", "O₂ gas at 1000 K and 1 bar", "solid Bi₂O₃ from the Materials Project"]}, "opposite_growth": {"chemical_potentials_from_elements_at_0_K_eV": {"Bi": 0.0}, "in_equilibrium_with": ["the phases into which the crystal would decompose, in its place", "elemental Bi"], "adds_to_formation_energy_eV": 1.56}}, "ground_state": {"method": "r²SCAN", "program": "our DFT code", "energy_above_hull_meV_per_atom": 57, "magnetic_order": "none"}, "notes_on_the_results": {"notes": ["Aligned by the mean electrostatic potential, HSE06's valence-band top lies 0.50 eV below r²SCAN's, and its conduction-band bottom 0.21 eV above r²SCAN's, whose gap is 3.22 eV with the supercell's settings. These values leave out spin–orbit coupling, which narrows the ground state's gap by 0.58 eV. Unless it is said below, a deep level stays put while those edges move, so its depth changes by that edge's shift.", "The level (−2/−3) isn't settled: at a charge of −2, the search for a trapped hole found only one that has at most a quarter of its orbital on any one atom, and whose depth this method can't give. Such a carrier can still be a small polaron that one atom shares with its neighbours. By r²SCAN or r²SCAN+rVV10, with the self-interaction taken out, most that we examined had over two thirds of their orbital on seven atoms. Whatever that state's energy, the charges −1 and −3 cross 0.47 eV above the valence-band top and 3.46 eV below the conduction-band bottom.", "At a charge of −3, its 8 nearest O (at first 2.27 to 2.74 Å away) move by up to 0.3 Å outwards. At a charge of −1, its 8 nearest O (at first 2.27 to 2.74 Å away) move by up to 0.4 Å outwards. At a charge of +1, one O atom nearby moves 1.2 Å, and then has 1 O at 1.50 Å, while 2 other O atoms move 0.6 Å.", "These energies put the crystal 57 meV per atom above its competing phases of other formulas, so it is taken as level with them, which narrows the chemical potentials' range or fixes them.", "These further numbers aren't settled. By r²SCAN's own states, at +1, 0, −1 and −3, (0/−1) lies 0.40 eV inside the valence band. At a charge of −2 the search for a trapped hole found one that is bound by 0.40 eV, but only 20% of it lies on its leading atom. The distortion that traps the hole costs 0.60 eV, so that its light would peak at 2.92 eV.", "Whether a charge more positive than −2 is stable isn't known, since that turns on an energy that this method can't give.", "These numbers aren't settled, and are only for information. The charges that came out stable are +1, −1 and −3. With the Fermi level at the valence-band top, the formation energy came out at 4.14 eV at a charge of −1 and 5.06 eV or less at −2. A bound isn't a run's energy, but that of the next charge with a weakly bound carrier added. Counted from the valence-band top, the runs put the level (+1/−1) at 0.25 eV and the level (−1/−3) at 0.47 eV.", "O₂ is taken as no richer than at 1000 K and 1 bar, and all else is at 0 K. With the Fermi level less than 2.23 eV below the conduction-band bottom its energy is below zero, so it would form until it had pushed the Fermi level back. No growth is in equilibrium with so unstable a crystal. Its own atoms' chemical potentials are on average 0.06 eV higher than those that are used, and one element's may be many times that, which would shift the formation energies, but not the levels.", "The remaining notes are on the crystal's structure and ground state.", "Without spin–orbit coupling, a wide gap in r²SCAN of an oxide of Bi is typically within about 10% of the measured edge of absorption."], "on_the_method": {"known_error": "This sort of defect wasn't checked systematically, but donors' levels deeper than 0.1 eV were 0.4 eV from measured ones on average, and anion vacancies' 0.6 eV; formation energies were 0.5 eV off for Schottky and Frenkel pairs, nearly all in halides, and a like calculation of neutral oxygen vacancies was 0.8 eV off."}}, "run_times": {"this_property": ["Our DFT code, r²SCAN single point (20 atoms, 36 k-points): 10 s on 4 vCPUs (AMD EPYC).", "Our DFT code, HSE06 single point with band energies (20 atoms, 24 k-points, bands at 5 k-points): 1.9 min on 16 vCPUs (Intel Xeon).", "Our DFT code, r²SCAN single point with band energies (20 atoms, 72 k-points, bands at 4 k-points): 32 s on 4 vCPUs (Intel Xeon).", "Our DFT code, r²SCAN DFPT Γ-point phonons, permittivity and Born charges with their ground state (20 atoms, 36 k-points, further k-points of its own for the field's response): 80 s on 16 vCPUs (Intel Xeon).", "Our DFT code, r²SCAN DFPT Γ-point phonons with their ground state (20 atoms, 150 k-points): 2.3 min on 16 vCPUs (Intel Xeon).", "pydefect, finite-size charge corrections, 64 runs: 2 to 6 s each on 4 vCPUs, summing to 2.6 min.", "Its runs, timed or not, include those on the perfect crystal, and any on an element, but not those behind its hull of competing phases."]}}